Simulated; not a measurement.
{"formula": "LiYMo2O8", "space_group": "I-4", "property": "effective masses", "method": {"name": "r²SCAN without spin–orbit coupling or phonons, as the bare bands' conductivity masses, averaged over each edge's carriers at 300 K", "program": "The DFT code and BoltzTraP2 26.3.1"}, "notes": ["A carrier's mass is the harmonic mean over directions.", "The distance to the next band is the least at one k-point, among the states within 0.1 eV of the edge.", "The remaining notes are on the crystal's structure and ground state.", "In a wide-gap oxide of Ti, V, Nb, Ta, Mo or W, the gap in r²SCAN is typically 0 to 15% below the measured edge of absorption, by our tests."], "caution": "Some of these results are doubtful; see the notes after them.", "values": {"electron_mass_mₑ": 3.0, "electron_masses_by_direction_mₑ": {"in the ab plane": 2.1, "along c": 15}, "electron_density_of_states_mass_mₑ": 4.0, "effective_density_of_conduction_states_at_300_K_per_cm3": 2e+20, "conduction_bottom_at": "Γ", "distance_to_the_next_conduction_band_eV": 0.28, "hole_mass_mₑ": 3.2, "hole_masses_by_direction_mₑ": {"in the ab plane": 2.3, "along c": 12}, "hole_density_of_states_mass_mₑ": 6.8, "effective_density_of_valence_states_at_300_K_per_cm3": 4.4e+20, "valence_top_at": "Γ", "distance_to_the_next_valence_band_eV": 0.0}, "structure": {"cell": {"a": 5.134, "c": 11.064}, "sites": [["Li", "2a", 0, 0, 0], ["Y", "2c", 0, 0.5, 0.25], ["Mo", "2b", 0, 0, 0.5], ["Mo", "2d", 0, 0.5, 0.75], ["O", "8g", 0.1544, 0.244, 0.4113], ["O", "8g", 0.1597, 0.7475, 0.8346]], "relaxed_in": "r²SCAN", "starting_structure": "a calculated one from the Materials Project"}, "ground_state": {"method": "r²SCAN", "program": "dft", "energy_above_hull_meV_per_atom": 4, "magnetic_order": "none"}, "notes_on_the_results": {"notes": ["Two bands meet at the valence top, to within 5 meV."], "on_the_method": {"known_error": "We have no test on bands as narrow as its electrons' and holes', whose masses depend strongly on the functional, and whose real carriers often hop as small polarons."}}, "run_times": {"this_property": ["r²SCAN single point with band energies (12 atoms, 75 k-points, bands at 67 k-points): 17 s on 4 vCPUs (Intel Xeon).", "r²SCAN single point with band energies, 4 runs (12 atoms, 75 k-points): from 15 s (bands at 247 k-points) to 28 s (bands at 276 k-points) on 16 vCPUs (Intel Xeon), summing to 84 s.", "BoltzTraP2, band interpolation and Boltzmann transport (12 atoms, 7 bands, 566 irreducible k-points): 12 s on 4 vCPUs (AMD EPYC).", "Together these used 24 vCPU-minutes."]}}